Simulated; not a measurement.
{"material": "K(110) on Sr-ended SrHfO₃(101) (orthorhombic perovskite structure)", "family": "metal films on oxides and halides", "design": {"metal": "K(110)", "substrate": "SrHfO3(101):Sr"}, "interface": "K(110) on Sr-ended SrHfO₃(101) (orthorhombic perovskite structure)", "metal_structure": "bcc", "model": "A clean film on a clean face, at 0 K. It is strained to a common cell with at least six of its atoms to a layer, and never to a smaller one or a multiple of that, even where the two lattices match, so it usually meets the face at many different sites. The work of adhesion is the work to part them, or twice the metal's surface energy if that is less. The contact angle follows from it by the Young–Dupré equation.", "method": "r²SCAN+rVV10 with PAW at 450 eV, in the DFT code. The learned potential PET-MAD searched for the face's reconstruction and the film's placing, and DFT relaxed the lowest that it found, with the ceramic's lower half held and the film's outer layers rigid. There is no dipole correction. Each material's crystal and surface energy, and an insulator's band edges, were calculated once beforehand, and aren't among this design's timed runs.", "check_against_measurements": {"summary": "The work of adhesion was compared with published wetting, mostly read at second hand (Harding 1970, Ogino 1973, Li 1992, Gladkikh 2015, and others). Nearly all is of liquid drops, whose works were divided by 0.78, the median ratio of the liquids' measured tensions to the calculated surface energies. On 46 pairs, changes were 0.73 J/m² off, against 0.84 for predicting none, but changes of substrate alone were no better than predicting none, and Fe, Co and Ni on silica came out about 1 J/m² too low. So the least change is supported only for a change of metal. A single contact angle, fitted to all pairs, does better, at 0.60. Pairs that reacted in the laboratory were left out, though some are allowed here, such as Ti on MgO. The angle was not scored, and the height and the barrier are unchecked. Three pairs that were found later, on Y₂O₃ and BaTiO₃, were missed by 0.4 to 0.6 J/m², and leave those figures nearly as they are. Only 16 of the listed crystals were compared, so the rest are unchecked, as are films of Sb, Bi and compounds.", "properties": {"work of adhesion": {"bar": "missed, with an error in a change of 0.73 J/m² where at most 0.45 was allowed, and 73% of signs right where 80% were needed", "least_change_taken_as_resolved": "0.8 J/m²"}}, "failed": {"a work of adhesion's change between two substrates": "an error in a change of 0.68 J/m², against a bar of 0.45 and 0.60 for predicting no change"}}, "warnings": ["This face's ending names its highest atoms, or an ionic crystal's highest cation, which needn't make up its whole outer plane.", "To fit the cell, the film is strained by over 7% in one direction, far more than a thick film would hold. The work to part is that strained film's, while the metal's surface energy, which sets the contact angle and caps the work of adhesion, is the unstrained one."], "caution": "Some of these results are doubtful; see the notes after them.", "work_of_adhesion_J_per_m2": 0.26, "work_to_part_J_per_m2": 0.39, "work_to_part_before_sides_relax_J_per_m2": 0.48, "work_to_part_by_PET_MAD_J_per_m2": 0.22, "given_back_as_sides_relax_J_per_m2": {"film": 0.07, "ceramic": 0.02}, "contact_angle_degrees": 0, "metal_surface_energy_J_per_m2": 0.13, "ceramic_surface_energy_mean_of_both_faces_J_per_m2": 1.5, "first_layer_above_highest_ceramic_atom_angstrom": 2.68, "first_layer_to_nearest_ceramic_atom": {"K–O": {"least_angstrom": 2.67, "mean_angstrom": 2.72, "film_atoms": 7, "film_atoms_near_the_least": 7, "near_means_within_angstrom": 0.35}, "K–Hf": {"least_angstrom": 4.67, "mean_angstrom": 4.72, "film_atoms": 7, "film_atoms_near_the_least": 7, "near_means_within_angstrom": 0.35}, "K–Sr": {"least_angstrom": 3.81, "mean_angstrom": 3.94, "film_atoms": 7, "film_atoms_near_the_least": 7, "near_means_within_angstrom": 0.35}}, "in_the_top_angstrom_of_a_cell_of_the_bare_face": "4 O and 4 Sr", "area_angstrom2": 132.8, "film_principal_strains": [0.0482, -0.0895], "angle_as_laid_between_film_shortest_in_plane_bond_and_face_shortest_repeat_degrees": 14.1, "k_mesh": [3, 2, 1], "electron_barrier_with_HSE06_edges_eV": 1.8, "ceramic_HSE06_gap_on_its_mesh_eV": 5.88, "barrier_range_over_the_middle_atoms_eV": 0.24, "barrier_definition": "The bulk's HSE06 conduction edge, lined up on the electrostatic potential at the slab's middle atoms, less the slab's r²SCAN+rVV10 Fermi level. The range is the span of those atoms' line-ups. That span is between single sites of a thin, relaxed slab, and isn't the mean's error. In 173 test designs the innermost atoms alone moved the mean by at most about 0.25 eV.", "bulk_HSE06_and_r2SCAN_edges_seconds_on_16_CPUs": 79, "crystals": ["SrHfO₃ is indexed in Pnma, with a = 5.781 Å, b = 8.139 Å, c = 5.754 Å, as DFT relaxed it. It started from the Materials Project's entry mp-3378, which PET-MAD relaxed first."], "structure_relaxed_by_PET_MAD": {"cell_angstrom": [[-8.156, 0.0, 0.0], [0.0, -16.279, 0.0], [0.0, 0.0, 35.681]], "elements": ["O", "O", "O", "O", "O", "O", "O", "O", "Hf", "Hf", "Hf", "Hf", "Hf", "Hf", "Hf", "Hf", "O", "O", "O", "O", "O", "O", "O", "O", "Sr", "Sr", "Sr", "Sr", "O", "O", "O", "O", "O", "O", "O", "O", "Sr", "Sr", "Sr", "Sr", "O", "O", "O", "O", "O", "O", "O", "O", "Hf", "Hf", "Hf", "Hf", "Hf", "Hf", "Hf", "Hf", "O", "O", "O", "O", "O", "O", "O", "O", "Sr", "Sr", "Sr", "Sr", "O", "O", "O", "O", "O", "O", "O", "O", "Sr", "Sr", "Sr", "Sr", "O", "O", "O", "O", "O", "O", "O", "O", "Hf", "Hf", "Hf", "Hf", "Hf", "Hf", "Hf", "Hf", "O", "O", "O", "O", "O", "O", "O", "O", "Sr", "Sr", "Sr", "Sr", "O", "O", "O", "O", "O", "O", "O", "O", "Sr", "Sr", "Sr", "Sr", "K", "K", "K", "K", "K", "K", "K", "K", "K", "K", "K", "K", "K", "K", "K", "K", "K", "K", "K", "K", "K", "K", "K", "K", "K", "K", "K", "K"], "positions_angstrom": [[-6.122, -6.101, 5.5], [-6.122, -14.24, 5.5], [-4.033, -4.011, 5.71], [-4.033, -12.15, 5.71], [-4.033, -0.052, 5.711], [-4.033, -8.192, 5.711], [-1.865, -2.032, 5.634], [-1.865, -10.171, 5.634], [-6.05, -8.076, 5.914], [-6.05, -16.215, 5.914], [-2.015, -8.168, 5.94], [-2.015, -0.028, 5.94], [-2.015, -4.036, 5.939], [-2.015, -12.176, 5.939], [-6.05, -4.127, 5.914], [-6.05, -12.266, 5.914], [-2.011, -6.102, 6.118], [-2.011, -14.241, 6.118], [-8.111, -8.092, 6.132], [-8.111, -16.231, 6.132], [-8.111, -4.111, 6.132], [-8.111, -12.25, 6.132], [-6.13, -2.032, 6.062], [-6.13, -10.171, 6.062], [-4.105, -2.033, 7.646], [-4.105, -10.172, 7.646], [-8.143, -2.033, 7.68], [-8.143, -10.172, 7.68], [-5.843, -4.383, 7.849], [-5.843, -12.522, 7.849], [-5.844, -7.82, 7.849], [-5.844, -15.959, 7.849], [-2.254, -0.288, 7.866], [-2.254, -8.427, 7.866], [-2.255, -3.78, 7.866], [-2.255, -11.919, 7.866], [-8.049, -6.101, 7.774], [-8.049, -14.241, 7.774], [-3.907, -6.102, 7.86], [-3.907, -14.242, 7.86], [-1.764, -6.104, 9.518], [-1.764, -14.243, 9.518], [-8.105, -3.754, 9.659], [-8.105, -11.894, 9.659], [-8.106, -0.316, 9.66], [-8.106, -8.455, 9.66], [-5.722, -2.034, 9.631], [-5.722, -10.173, 9.631], [-1.977, -8.132, 9.923], [-1.977, -16.271, 9.923], [-6.075, -8.134, 9.916], [-6.075, -16.273, 9.916], [-6.074, -4.074, 9.916], [-6.074, -12.213, 9.916], [-1.978, -4.076, 9.923], [-1.978, -12.216, 9.923], [-6.416, -6.104, 10.115], [-6.416, -14.244, 10.115], [-4.029, -7.838, 10.154], [-4.029, -15.977, 10.154], [-4.029, -4.371, 10.154], [-4.029, -12.51, 10.154], [-2.215, -2.035, 10.237], [-2.215, -10.174, 10.237], [-0.021, -2.033, 11.767], [-0.019, -10.176, 11.764], [-4.137, -2.03, 11.822], [-4.14, -10.182, 11.806], [-1.731, -4.373, 11.96], [-1.756, -12.521, 11.964], [-1.732, -7.823, 11.952], [-1.752, -15.965, 11.965], [-6.275, -0.289, 11.976], [-6.296, -8.447, 11.947], [-6.287, -3.769, 11.973], [-6.281, -11.921, 11.967], [-3.898, -6.098, 11.958], [-3.906, -14.245, 11.968], [-8.017, -6.093, 12.022], [-8.026, -14.244, 12.028], [-5.757, -6.102, 13.699], [-5.741, -14.237, 13.764], [-3.998, -3.713, 13.818], [-4.007, -11.858, 13.835], [-4.001, -0.347, 13.838], [-4.0, -8.495, 13.775], [-1.574, -2.035, 13.769], [-1.581, -10.166, 13.769], [-6.044, -8.16, 14.005], [-6.047, -0.022, 14.049], [-6.04, -4.057, 14.039], [-6.058, -12.176, 14.033], [-1.97, -8.121, 14.006], [-1.966, -16.271, 14.042], [-1.963, -4.08, 14.035], [-1.972, -12.21, 14.038], [-2.353, -6.101, 14.187], [-2.326, -14.24, 14.253], [-8.083, -7.809, 14.227], [-8.076, -15.941, 14.219], [-8.074, -4.408, 14.257], [-8.084, -12.546, 14.209], [-6.289, -2.038, 14.421], [-6.321, -10.17, 14.37], [-4.005, -2.045, 15.801], [-4.029, -10.13, 15.774], [-0.153, -2.059, 15.841], [-0.176, -10.128, 15.831], [-5.831, -4.434, 16.084], [-5.884, -12.478, 16.095], [-5.821, -7.826, 16.005], [-5.871, -15.937, 16.096], [-2.083, -0.351, 16.074], [-2.143, -8.426, 16.056], [-2.114, -3.742, 16.069], [-2.096, -11.847, 16.07], [-7.769, -6.156, 15.983], [-7.843, -14.231, 15.952], [-4.068, -6.151, 15.895], [-4.128, -14.209, 15.893], [-10.136, -16.334, 18.737], [-6.033, -16.208, 18.907], [-10.201, -12.214, 18.777], [-10.07, -20.269, 18.788], [-5.874, -20.658, 18.882], [-6.096, -28.094, 18.815], [-10.431, -24.454, 18.839], [-11.949, -17.498, 22.64], [-8.566, -14.673, 22.586], [-4.825, -12.844, 22.772], [-11.006, -22.005, 22.811], [-7.615, -19.239, 22.604], [-9.625, -26.51, 22.827], [-6.295, -24.291, 21.776], [-9.448, -18.0, 26.432], [-5.953, -15.674, 26.432], [-10.613, -13.349, 26.432], [-8.283, -22.651, 26.432], [-4.787, -20.326, 26.432], [-7.118, -27.302, 26.432], [-11.779, -24.976, 26.432], [-11.779, -16.837, 30.181], [-8.283, -14.512, 30.181], [-4.788, -12.186, 30.181], [-10.613, -21.488, 30.181], [-7.118, -19.163, 30.181], [-9.448, -26.139, 30.181], [-5.953, -23.814, 30.181]]}, "structure_relaxed_by_DFT": {"cell_angstrom": [[-8.156, 0.0, 0.0], [0.0, -16.279, 0.0], [0.0, 0.0, 35.681]], "elements": ["O", "O", "O", "O", "O", "O", "O", "O", "Hf", "Hf", "Hf", "Hf", "Hf", "Hf", "Hf", "Hf", "O", "O", "O", "O", "O", "O", "O", "O", "Sr", "Sr", "Sr", "Sr", "O", "O", "O", "O", "O", "O", "O", "O", "Sr", "Sr", "Sr", "Sr", "O", "O", "O", "O", "O", "O", "O", "O", "Hf", "Hf", "Hf", "Hf", "Hf", "Hf", "Hf", "Hf", "O", "O", "O", "O", "O", "O", "O", "O", "Sr", "Sr", "Sr", "Sr", "O", "O", "O", "O", "O", "O", "O", "O", "Sr", "Sr", "Sr", "Sr", "O", "O", "O", "O", "O", "O", "O", "O", "Hf", "Hf", "Hf", "Hf", "Hf", "Hf", "Hf", "Hf", "O", "O", "O", "O", "O", "O", "O", "O", "Sr", "Sr", "Sr", "Sr", "O", "O", "O", "O", "O", "O", "O", "O", "Sr", "Sr", "Sr", "Sr", "K", "K", "K", "K", "K", "K", "K", "K", "K", "K", "K", "K", "K", "K", "K", "K", "K", "K", "K", "K", "K", "K", "K", "K", "K", "K", "K", "K"], "positions_angstrom": [[-6.122, -6.101, 5.5], [-6.122, -14.24, 5.5], [-4.033, -4.011, 5.71], [-4.033, -12.15, 5.71], [-4.033, -0.052, 5.711], [-4.033, -8.192, 5.711], [-1.865, -2.032, 5.634], [-1.865, -10.171, 5.634], [-6.05, -8.076, 5.914], [-6.05, -16.215, 5.914], [-2.015, -8.168, 5.94], [-2.015, -0.028, 5.94], [-2.015, -4.036, 5.939], [-2.015, -12.176, 5.939], [-6.05, -4.127, 5.914], [-6.05, -12.266, 5.914], [-2.011, -6.102, 6.118], [-2.011, -14.241, 6.118], [-8.111, -8.092, 6.132], [-8.111, -16.231, 6.132], [-8.111, -4.111, 6.132], [-8.111, -12.25, 6.132], [-6.13, -2.032, 6.062], [-6.13, -10.171, 6.062], [-4.105, -2.033, 7.646], [-4.105, -10.172, 7.646], [-8.143, -2.033, 7.68], [-8.143, -10.172, 7.68], [-5.843, -4.383, 7.849], [-5.843, -12.522, 7.849], [-5.844, -7.82, 7.849], [-5.844, -15.959, 7.849], [-2.254, -0.288, 7.866], [-2.254, -8.427, 7.866], [-2.255, -3.78, 7.866], [-2.255, -11.919, 7.866], [-8.049, -6.101, 7.774], [-8.049, -14.241, 7.774], [-3.907, -6.102, 7.86], [-3.907, -14.242, 7.86], [-1.764, -6.104, 9.518], [-1.764, -14.243, 9.518], [-8.105, -3.754, 9.659], [-8.105, -11.894, 9.659], [-8.106, -0.316, 9.66], [-8.106, -8.455, 9.66], [-5.722, -2.034, 9.631], [-5.722, -10.173, 9.631], [-1.977, -8.132, 9.923], [-1.977, -16.271, 9.923], [-6.075, -8.134, 9.916], [-6.075, -16.273, 9.916], [-6.074, -4.074, 9.916], [-6.074, -12.213, 9.916], [-1.978, -4.076, 9.923], [-1.978, -12.216, 9.923], [-6.416, -6.104, 10.115], [-6.416, -14.244, 10.115], [-4.029, -7.838, 10.154], [-4.029, -15.977, 10.154], [-4.029, -4.371, 10.154], [-4.029, -12.51, 10.154], [-2.215, -2.035, 10.237], [-2.215, -10.174, 10.237], [-0.022, -2.036, 11.782], [-0.021, -10.176, 11.779], [-4.142, -2.034, 11.831], [-4.145, -10.186, 11.814], [-1.734, -4.374, 11.941], [-1.76, -12.519, 11.944], [-1.732, -7.819, 11.933], [-1.756, -15.959, 11.942], [-6.288, -0.294, 11.949], [-6.308, -8.456, 11.92], [-6.298, -3.764, 11.946], [-6.29, -11.919, 11.942], [-3.897, -6.097, 11.97], [-3.909, -14.244, 11.983], [-8.017, -6.093, 12.043], [-8.028, -14.243, 12.047], [-5.789, -6.105, 13.64], [-5.773, -14.24, 13.723], [-4.014, -3.723, 13.773], [-4.025, -11.866, 13.798], [-4.02, -0.338, 13.793], [-4.012, -8.494, 13.733], [-1.611, -2.037, 13.732], [-1.607, -10.168, 13.736], [-6.05, -8.152, 13.982], [-6.059, -0.021, 14.032], [-6.046, -4.07, 14.028], [-6.069, -12.181, 14.022], [-1.983, -8.124, 13.996], [-1.986, -16.275, 14.023], [-1.978, -4.084, 14.026], [-1.989, -12.204, 14.028], [-2.38, -6.104, 14.158], [-2.349, -14.24, 14.211], [-8.096, -7.809, 14.193], [-8.093, -15.947, 14.179], [-8.087, -4.415, 14.225], [-8.099, -12.548, 14.177], [-6.317, -2.043, 14.371], [-6.351, -10.17, 14.315], [-4.024, -2.049, 15.788], [-4.058, -10.124, 15.777], [-0.174, -2.05, 15.82], [-0.18, -10.125, 15.814], [-5.83, -4.453, 16.044], [-5.893, -12.475, 16.06], [-5.821, -7.828, 15.96], [-5.886, -15.941, 16.055], [-2.111, -0.344, 16.035], [-2.164, -8.427, 16.024], [-2.14, -3.735, 16.035], [-2.123, -11.846, 16.039], [-7.754, -6.164, 15.983], [-7.857, -14.24, 15.933], [-4.049, -6.169, 15.929], [-4.123, -14.214, 15.895], [-10.183, -16.342, 18.692], [-6.048, -16.237, 18.8], [-10.201, -12.212, 18.724], [-10.123, -20.221, 18.716], [-5.92, -20.604, 18.777], [-6.106, -28.189, 18.711], [-10.316, -24.471, 18.748], [-11.999, -17.387, 22.657], [-8.533, -14.721, 22.531], [-4.839, -12.732, 22.674], [-10.994, -21.985, 22.715], [-7.566, -19.362, 22.584], [-9.601, -26.462, 22.785], [-6.212, -24.319, 21.521], [-9.45, -18.021, 26.423], [-5.954, -15.696, 26.423], [-10.615, -13.37, 26.423], [-8.285, -22.672, 26.423], [-4.789, -20.347, 26.423], [-7.12, -27.323, 26.423], [-11.78, -24.998, 26.423], [-11.78, -16.858, 30.172], [-8.285, -14.533, 30.172], [-4.789, -12.207, 30.172], [-10.615, -21.509, 30.172], [-7.12, -19.184, 30.172], [-9.45, -26.16, 30.172], [-5.954, -23.835, 30.172]]}, "work_of_adhesion_is_capped": "The calculated work to part is larger than the metal's own work of cohesion, so the work of adhesion is the latter. The work to part is the interface's, and a margin of under about 0.1 J/m² doesn't settle which would break first.", "notes_on_the_results": {"warnings": ["The first layer's atoms have moved sideways against one another by 1.6 Å in rms, so that layer has turned or rearranged under the rest of the film, and the results are for that structure. In PET-MAD this placing takes 0.22 J/m² to part, against a median of 0.21 for all 16."]}, "run_times": ["search of a film's placings with PET-MAD (148 atoms): 106 s on 16 vCPUs (Intel Xeon).", "r²SCAN+rVV10 relaxation of a slab, 5 runs (28 to 148 atoms): 50 to 613 s each on 16 vCPUs (AMD EPYC, Intel Xeon).", "r²SCAN+rVV10 levels of a slab (148 atoms): 272 s on 16 vCPUs (Intel Xeon)."]}